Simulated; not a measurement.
{"series": "Loss of CO from MF4(CO) as a neutral molecule, in the gas", "what_changes": "the central atom, M", "about": "These values are gathered from the members' own records, and the series may have further members that aren't given here. A pair of members is compared in the methods that have both. The methods disagree on it if two put it in opposite orders, each by more than any stated margin, and it's otherwise too close to tell if one is within that margin. Signs are counted likewise. A percentage is null where the mean size is within the margin. Agreement between methods doesn't show that they're right.", "quantities": [{"quantity": "the reaction's enthalpy at 298 K, in kJ/mol", "methods_and_checks": ["Single points, in Gaussian bases, on PBE0-D3(BJ) structures, with shared vibrational and spin–orbit terms. CCSD(T) is in a triple-zeta basis, with MP2's correction to quadruple zeta. A member may never have been made. The check that follows covers only the members that are marked as within it. On 25 measured binding enthalpies of neutral ligands (mostly CO on transition metals, and amines and ethers on group 13), ωB97M-V is off by a mean of 13 kJ/mol (12%), and misses the marks that were set beforehand."], "members": [{"member": "TiF4(CO)", "ωB97M-V": 11.0, "PBE0-D3(BJ)": 11.8, "r²SCAN-D4": 12.8, "ωB97M(2)": 12.3, "CCSD(T)": 12.4}, {"member": "ZrF4(CO)", "ωB97M-V": 25.8, "PBE0-D3(BJ)": 25.4, "r²SCAN-D4": 27.3, "ωB97M(2)": 27.8, "CCSD(T)": 26.8}, {"member": "HfF4(CO)", "ωB97M-V": 27.5, "PBE0-D3(BJ)": 27.1, "r²SCAN-D4": 29.3, "ωB97M(2)": 30.3, "CCSD(T)": 27.3}, {"member": "SiF4(CO)", "note": "In the lowest form found, CO is only loosely held, over 1.3 times the sum of the covalent radii from the centre.", "ωB97M-V": 3.5, "PBE0-D3(BJ)": 3.7, "r²SCAN-D4": 3.2, "ωB97M(2)": 2.8, "CCSD(T)": 2.4}, {"member": "GeF4(CO)", "note": "In the lowest form found, CO is only loosely held, over 1.3 times the sum of the covalent radii from the centre.", "ωB97M-V": 6.7, "PBE0-D3(BJ)": 6.3, "r²SCAN-D4": 6.3, "ωB97M(2)": 5.7, "CCSD(T)": 4.9}, {"member": "SnF4(CO)", "ωB97M-V": 23.0, "PBE0-D3(BJ)": 24.5, "r²SCAN-D4": 27.9, "ωB97M(2)": 23.1, "CCSD(T)": 20.5}], "agreement": {"margin": 4.0, "all methods": {"on_each_member's_sign": {"agree": 5, "disagree": 0, "too_close_to_tell": 1}, "on_each_pair's_order": {"agree": 11, "disagree": 0, "too_close_to_tell": 4}}, "PBE0-D3(BJ) against ωB97M-V": {"on_each_member's_sign": {"agree": 5, "disagree": 0, "too_close_to_tell": 1}, "on_each_pair's_order": {"agree": 11, "disagree": 0, "too_close_to_tell": 4}, "mean_difference": 0.217, "mean_absolute_difference_as_percent_of_the_mean_size": 3.8, "mean_absolute_difference_in_changes_between_members_as_percent_of_their_mean_size": 7.2}, "r²SCAN-D4 against ωB97M-V": {"on_each_member's_sign": {"agree": 5, "disagree": 0, "too_close_to_tell": 1}, "on_each_pair's_order": {"agree": 11, "disagree": 0, "too_close_to_tell": 4}, "mean_difference": 1.55, "mean_absolute_difference_as_percent_of_the_mean_size": 11.0, "mean_absolute_difference_in_changes_between_members_as_percent_of_their_mean_size": 17.5}, "ωB97M(2) against ωB97M-V": {"on_each_member's_sign": {"agree": 5, "disagree": 0, "too_close_to_tell": 1}, "on_each_pair's_order": {"agree": 12, "disagree": 0, "too_close_to_tell": 3}, "mean_difference": 0.75, "mean_absolute_difference_as_percent_of_the_mean_size": 8.1, "mean_absolute_difference_in_changes_between_members_as_percent_of_their_mean_size": 14.9}, "CCSD(T) against ωB97M-V": {"on_each_member's_sign": {"agree": 5, "disagree": 0, "too_close_to_tell": 1}, "on_each_pair's_order": {"agree": 12, "disagree": 0, "too_close_to_tell": 3}, "mean_difference": -0.533, "mean_absolute_difference_as_percent_of_the_mean_size": 8.2, "mean_absolute_difference_in_changes_between_members_as_percent_of_their_mean_size": 15.2}}}, {"quantity": "the length of the bond that breaks, in Å", "methods_and_checks": ["Relaxed in PBE0-D3(BJ), in the DFT code. On 33 measured gas-phase bond lengths, PBE0-D3(BJ) is off by a mean of 0.009 Å (0.5%), and passes the marks that were set beforehand."], "members": [{"member": "TiF4(CO)", "PBE0-D3(BJ)": 2.732}, {"member": "ZrF4(CO)", "PBE0-D3(BJ)": 2.732}, {"member": "HfF4(CO)", "PBE0-D3(BJ)": 2.683}, {"member": "SnF4(CO)", "PBE0-D3(BJ)": 2.624}]}]}